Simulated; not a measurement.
{"formula": "TaMnFeSi", "space_group": "F-43m", "property": "effective masses", "method": {"name": "r²SCAN without spin–orbit coupling or phonons, as the bare bands' conductivity masses, averaged over each edge's carriers at 300 K", "program": "The DFT code and BoltzTraP2 26.3.1", "known_error": "We have no test on the edges of a gap that may lie between d levels, whose masses depend strongly on the functional."}, "notes": ["The distance to the next band is the least at one k-point, among the states within 0.1 eV of the edge.", "Spin–orbit coupling on its heavy atoms can change the masses markedly.", "Spin–orbit coupling splits a degenerate valence top, and in our tests on nine cubic crystals made the holes' density-of-states mass 1.8 times lighter.", "The remaining notes are on the crystal's structure and ground state.", "r²SCAN puts the magnetic metals Cr, Fe and Co too low in energy beside many of their compounds, so one that has been made can seem unstable, most of all where that element is among its competing phases.", "In an intermetallic compound, boride, carbide or silicide of a transition metal, the gap in r²SCAN can be too wide as well as too narrow."], "caution": "Some of these results are doubtful; see the notes after them.", "values": {"electron_mass_mₑ": 0.32, "electron_density_of_states_mass_mₑ": 0.66, "effective_density_of_conduction_states_at_300_K_per_cm3": 1.4e+19, "conduction_bottom_at": "X", "distance_to_the_next_conduction_band_eV": 0.42, "hole_mass_mₑ": 0.84, "hole_density_of_states_mass_mₑ": 1.7, "effective_density_of_valence_states_at_300_K_per_cm3": 5.5e+19, "valence_top_at": "Γ", "distance_to_the_next_valence_band_eV": 0.0}, "structure": {"cell": {"a": 5.794}, "sites": [["Ta", "4a", 0, 0, 0], ["Mn", "4c", 0.25, 0.25, 0.25], ["Fe", "4d", 0.75, 0.75, 0.75], ["Si", "4b", 0.5, 0.5, 0.5]], "relaxed_in": "r²SCAN", "starting_structure": "a calculated one from the Open Quantum Materials Database"}, "ground_state": {"method": "r²SCAN", "program": "dft", "energy_above_hull_meV_per_atom": 126, "magnetic_order": "none"}, "notes_on_the_results": {"notes": ["Three bands meet at the valence top, to within 5 meV.", "The gap of these bands, 0.52 eV, is well under HSE06's with spin–orbit coupling, 1.20, but HSE06 can overstate the gaps of such compounds, so either may be the nearer."]}, "run_times": {"this_property": ["r²SCAN single point with band energies, 6 runs (4 atoms, 432 k-points): from 4 s (bands at 45 k-points) to 10 s (bands at 320 k-points) on 4 vCPUs (AMD EPYC), summing to 42 s.", "BoltzTraP2, band interpolation and Boltzmann transport (4 atoms, 5 bands, 291 irreducible k-points): 33 s on 4 vCPUs (AMD EPYC).", "Together these used 5.0 vCPU-minutes."]}}